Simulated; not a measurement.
{"step": "CH2* → CH* + H*", "face": "Ru(10-11)", "about": "Part of a network of reactions for the thermal atomic layer deposition of Ru on itself. The slab was cut from the crystal at rev-vdW-DF2's lattice (a = 2.711, c = 4.276 Å), and is 6.5 Å thick, with its lowest 50% of atoms held. In rev-vdW-DF2 its surface energy is 10% above that of the lowest face that was tried, (0001). In rev-vdW-DF2's tests of this slab with Cl, CO and an adatom, a finer k-mesh than the energies' moved an energy of adsorption by up to 0.02 eV (1.0%), a wider cell (where the site was the same) by 0.008 eV (0.4%), and more held layers by 0.09 eV (4.8%), where the percentages are of those energies' mean size.", "method": "Plane-wave PAW DFT in our DFT code. rev-vdW-DF2 made the structures and vibrations, from starts that learned potentials proposed, and r²SCAN+rVV10, optB88-vdW and RPBE are single points on those structures. optB88-vdW is close kin to rev-vdW-DF2, so their agreement shows little, and RPBE has no dispersion, so it binds large fragments too weakly. A star marks what is adsorbed. Each fragment is alone in its cell on a clean face, where a film that grows is crowded and rough. Energies are electronic, with no zero-point energy unless they say so. The slab is Ru56, with its lowest 28 atoms held, in a cell of 0.93 nm² by 22.5 Å, with a dipole correction. Its k-mesh is 2×2 shifted for structures and 3×3 for energies, which are extrapolated from a Gaussian smearing of 0.2 eV. Each energy had a search for lower electronic states. rev-vdW-DF2's also tested for a magnet, and the other methods have spin only where it found one. Wavenumbers are with the slab held still, so by the reduced mass the stretch of a bond to one of its atoms is too low, by up to about half where that atom is much the lighter. Reactants and products are each at their lowest found, and apart, from runs that aren't among those timed here. Atoms count as bonded within 1.22 times the sum of their covalent radii plus 0.1 Å, and hollows of different stacking aren't told apart.", "search": "The learned potential PET-MAD began 18 scans and 40 guesses with the bonds half made, and refined the lowest, which it also tried at 24 other places. Another learned potential climbed from 32 copies of the lowest tops. DFT tried 3 of the lowest paths, and a lower one may exist. Moves between sites and conformers are taken to be faster than the step. One calculator jumped between all these structures, which is the likely cause of any warning on its trajectory's energy.", "known_errors": ["Against 15 barriers of small molecules on Ru, Rh, Ir and NiAl, derived from measurements (three are those of functionals that match molecular beams, one of them RPBE), the mean absolute error was 0.41 eV (46% of the mean size) in rev-vdW-DF2, 0.50 (55%) in r²SCAN+rVV10, 0.35 (39%) in optB88-vdW and 0.16 (18%) in RPBE. On average rev-vdW-DF2 put the 7 from the gas 0.56 eV (77%) too low, the 5 splittings on the surface 0.29 eV (31%) too low and the 3 recombinations 0.28 eV (22%) too high. In rev-vdW-DF2, 29 differences between them of over 0.2 eV (0.87 on average) were 58% off, and 86% had the right sign. So rev-vdW-DF2 missed our pass mark (0.2 eV and 25%, with differences under 50% off and 85% right in sign). RPBE met it. Trends between faces are barely tested. No measured case had a halogen, a precursor or a large ligand, or was on Mo or a silicide.", "A random 162 steps were searched again on PET-MAD alone, about three times as hard and from another seed. In rev-vdW-DF2 its top was over 0.1 eV lower (about 14% of a typical barrier) in 24, and that much higher in 11. Only 10 of the lower ones were converged saddles that lead to the products, and those were at most 0.5 eV lower.", "As a test of the program alone, VASP made r²SCAN+rVV10 single points on the same structures for 1099 steps of smaller fragments without spin. Its barriers differed from our DFT code's by a mean 0.004 eV (0.6% of their mean size), and by at most 0.03."], "outcome": "The top is a saddle that was converged on DFT's forces, with a negative curvature along its mode. DFT relaxations from its two sides gave the structures before and after it. Those could stop at 0.05 eV/Å, so either may be a shelf and no true minimum.", "top_above_the_reactants_eV": {"rev-vdW-DF2": 0.11, "r²SCAN+rVV10": 0.1, "optB88-vdW": 0.16, "RPBE": 0.17, "range": "0.07 eV, 52% of their mean size (0.06 eV without RPBE)"}, "reaction_energy_eV": {"rev-vdW-DF2": -0.92, "r²SCAN+rVV10": -1.02, "optB88-vdW": -0.86, "RPBE": -0.84, "range": "0.18 eV, 20% of their mean size (0.16 eV without RPBE)", "signs": "agree"}, "rates": {"about": "By transition-state theory, at kT/h over the highest in free energy of the top and the two sides, with no tunnelling, diffusion or count of equivalent paths. Where two fragments meet, a constant is per site, and is to be multiplied by both coverages. The adsorbate's atoms vibrate harmonically on a rigid slab, with imaginary modes and those under 50 cm⁻¹ raised to that, which understates the entropy of what is loosely bound.", "°C": [200, 300, 400], "forward": {"rev-vdW-DF2_zero_point_change_to_the_top_eV": -0.08, "rev-vdW-DF2_prefactor_over_the_top_at_300_°C_per_s": "7.4e+12", "log10_rate_constant_per_s": {"rev-vdW-DF2": [12.5, 12.6, 12.7], "r²SCAN+rVV10": [12.6, 12.7, 12.8], "optB88-vdW": [12.0, 12.2, 12.3], "RPBE": [11.9, 12.1, 12.2], "range": [0.7, 0.6, 0.6], "range_without_RPBE": [0.6, 0.5, 0.5]}}, "backward": {"rev-vdW-DF2_zero_point_change_to_the_top_eV": -0.02, "rev-vdW-DF2_prefactor_over_the_top_at_300_°C_per_s": "1.1e+13", "log10_rate_constant_per_s": {"rev-vdW-DF2": [2.1, 4.1, 5.4], "r²SCAN+rVV10": [1.2, 3.3, 4.8], "optB88-vdW": [2.2, 4.2, 5.5], "RPBE": [2.4, 4.3, 5.6], "range": [1.2, 1.0, 0.8], "range_without_RPBE": [1.0, 0.9, 0.7]}}}, "in_rev-vdW-DF2": {"apart": {"CH2*": "C to 3 Ru; H to 1 Ru", "CH*": "C to 4 Ru", "H*": "H to 3 Ru"}, "along_the_path": {"before": {"eV_against_the_top_on_the_structures_mesh": -0.04, "parting_C1–H2_Å": 1.24, "bonded": "C to 4 Ru; H to 2 Ru"}, "top": {"eV_against_the_top_on_the_structures_mesh": 0.0, "parting_C1–H2_Å": 1.45, "bonded": "C to 4 Ru; H to 2 Ru"}, "after": {"eV_against_the_top_on_the_structures_mesh": -0.89, "parting_C1–H2_Å": 3.08, "bonded": "C to 4 Ru; H to 2 Ru"}}, "at_the_top": {"bonds_to_the_slab_Å": {"C1–Ru(s)": [2.11, 2.13, 2.25, 2.27], "H2–Ru(s)": [1.84, 1.86]}, "own_bonds_Å": {"C1–H3": 1.1}, "bader_charge_e": -0.57, "bader_charges_e": {"C1": -0.59, "H2": -0.06, "H3": 0.07}, "work_function_eV": {"clean": 5.2, "with_it": 4.99}, "d_band_centre_of_the_bonded_atoms_when_clean_eV": -1.38, "largest_move_of_a_slab_atom_Å": 0.07, "wavenumbers_cm-1": "679i 335 355 485 705 859 953 1348 2931", "structure_Å": "C1 0.00 0.00 0.97; H2 0.07 1.44 1.16; H3 0.09 -0.17 2.06; Ru(s) 1.26 1.45 -0.23; Ru(s) 1.26 -1.22 -0.23; Ru(s) -1.42 1.49 0.06; Ru(s) -1.39 -1.28 0.04"}}, "run_times": ["a search for a fragment's poses with the learned potential PET-MAD (59 atoms): 152 s on 16 vCPUs (Intel Xeon).", "a search for a step's saddles with the learned potential PET-MAD (59 atoms): 280 s on 16 vCPUs (AMD EPYC).", "rev-vdW-DF2 search for a saddle and its ends in our DFT code, with the learned potential PET-MAD choosing the steps (59 atoms): 1,300 s on 16 vCPUs (Intel Xeon).", "rev-vdW-DF2 relaxation of a slab in our DFT code (56 atoms): 27 s on 16 vCPUs (AMD EPYC).", "rev-vdW-DF2 single point on a slab in our DFT code, with a search for lower electronic states, 3 runs (56 to 59 atoms): 19 to 690 s each on 16 vCPUs (AMD EPYC, Intel Xeon).", "r²SCAN+rVV10 single point on a slab in our DFT code, with a search for lower electronic states, 2 runs (56 to 59 atoms): 134 to 201 s each on 16 vCPUs (AMD EPYC, Intel Xeon).", "optB88-vdW single point on a slab in our DFT code, with a search for lower electronic states, 2 runs (56 to 59 atoms): 38 to 45 s each on 16 vCPUs (AMD EPYC).", "RPBE single point on a slab in our DFT code, with a search for lower electronic states, 2 runs (56 to 59 atoms): 26 to 65 s each on 16 vCPUs (AMD EPYC, Intel Xeon).", "searches for saddles and their ends with a learned potential, and not DFT (59 atoms): 10 s on one shared H100.", "rev-vdW-DF2 force constants of an adsorbate by finite differences in our DFT code (59 atoms): 187 s on 16 vCPUs (AMD EPYC)."]}